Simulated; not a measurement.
{"formula": "Ca2Cu4Al5", "space_group": "Fmmm", "property": "relaxed structure and formation energy", "method": {"name": "r²SCAN", "program": "dft", "known_error": "On alloys and other crystals with few anions or none in our tests, it missed measured formation enthalpies by 0.05 eV per atom and volumes by 1.5% on average. Its competing phases and elements may have used any of our builds. Put on one zero, their energies agreed within 0.13 meV per atom in nine of ten, but about one magnetic run in fifty ended in another state."}, "notes": ["A learned potential took the relaxation's first steps, and DFT finished it. No distortion of lower symmetry was looked for, except any that an order of spins or orbitals brings, so the crystal may be unstable against one.", "The hull is built from a list of measured and predicted phases of these elements, in the same method. Most of those were relaxed by a learned potential and then loosely by DFT, which in a few left the potential's cell as it was.", "In our tests the cohesive energies of 22 transition metals missed by 0.4 eV per atom on average, and a compound carries its elements' errors in proportion.", "The states at the Fermi level are averaged over about 0.1 eV.", "A label such as Al1 counts that element's sites, in the structure's order.", "The formation energy is relative to fcc Ca, fcc Cu and fcc Al.", "Our list of phases has no other structure of this formula, so none was compared."], "values": {"formation_energy_eV_per_atom": -0.266, "energy_above_hull_meV_per_atom": 84, "cohesive_energy_eV_per_atom": 3.69, "band_gap_eV": 0.0, "states_at_fermi_level_per_eV_per_atom": 0.28, "unenhanced_sommerfeld_coefficient_mJ_per_K2_per_mol_of_atoms": 0.67, "density_g_per_cm3": 3.99, "volume_Å3_per_atom": 17.77, "magnetic_order": "none", "dimensions_of_bonding": 3, "is_polar": false, "nearest_neighbours_Å": {"Cu–Al": 2.47, "Ca–Cu": 3.05}, "neighbours": {"Ca": "6 Cu (4 at 3.05 and 2 at 3.16 Å) and 10 Al (4 at 3.27, 2 at 3.37 and 4 at 3.40 Å)", "Cu": "5 Al (2 at 2.47, 1 at 2.52 and 2 at 2.56 Å), 3 Cu (1 at 3.02 and 2 at 3.13 Å) and 3 Ca (2 at 3.05 and 1 at 3.16 Å)", "Al1": "4 Cu at 2.52 Å, 4 Al at 2.69 Å and 4 Ca at 3.37 Å [distorted icosahedron]", "Al2": "4 Cu at 2.56 Å, 4 Al (2 at 2.65 and 2 at 2.69 Å) and 4 Ca at 3.40 Å [distorted icosahedron]", "Al3": "4 Cu at 2.47 Å, 2 Al at 2.65 Å and 4 Ca at 3.27 Å"}, "lowest_mixture_of_other_formulas": [{"formula": "CaCuAl2", "space_group": "Cmcm", "share_of_atoms": 0.545, "formation_energy_eV_per_atom": -0.362, "structure_is_by_analogy": true}, {"formula": "CaCu6Al5", "space_group": "Fddd", "share_of_atoms": 0.409, "formation_energy_eV_per_atom": -0.342, "structure_is_by_analogy": true}, {"formula": "CaCu2Al", "space_group": "P6_3/mmc", "share_of_atoms": 0.045, "formation_energy_eV_per_atom": -0.279, "structure_is_from": "Alexandria"}], "energy_above_that_mixture_meV_per_atom": 84}, "structure": {"cell": {"a": 5.309, "b": 9.347, "c": 15.757}, "sites": [["Ca", "8i", 0, 0, 0.3682], ["Cu", "16m", 0, 0.1615, 0.1285], ["Al", "4a", 0, 0, 0], ["Al", "8e", 0.25, 0.25, 0], ["Al", "8f", 0.25, 0.25, 0.25]], "relaxed_in": "r²SCAN", "before_relaxation": {"source": "a calculated one from the Alexandria database", "space_group": "Fmmm", "cell": {"a": 5.415, "b": 9.598, "c": 15.411}, "sites": [["Ca", "8i", 0, 0, 0.3664], ["Cu", "16m", 0, 0.1523, 0.1302], ["Al", "4a", 0, 0, 0], ["Al", "8e", 0.25, 0.25, 0], ["Al", "8f", 0.25, 0.25, 0.25]]}}, "notes_on_the_results": {"notes": ["No lower state came from starting with parallel spins."]}, "run_times": {"relaxation_and_ground_state": ["The learned potential PET-MAD, first guess at the structure, which DFT may not use (11 atoms): 13 s on 4 vCPUs (AMD EPYC).", "r²SCAN single point, 5 runs (11 atoms): from 12 s (48 k-points, spin-polarised) to 24 s (480 k-points) on 4 vCPUs (AMD EPYC), summing to 84 s.", "r²SCAN relaxation, 2 runs (11 atoms): 15 s (192 k-points, 5 steps) and 18 s (480 k-points, 6 steps) on 16 vCPUs (AMD EPYC).", "r²SCAN single point with band energies (11 atoms, 240 k-points, bands at 200 k-points): 13 s on 16 vCPUs (AMD EPYC).", "Together these used 19 vCPU-minutes."]}}